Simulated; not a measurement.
{"formula": "Na2CuSe2", "space_group": "Cmc2_1", "property": "electric field gradients and quadrupole couplings", "method": {"name": "r²SCAN", "program": "dft", "known_error": "In our tests on 74 crystals, 83 quadrupole couplings of various elements lay typically 10% from the measured ones, and within 25% four times in five, though small ones can be far off."}, "notes": ["The gradients are for atoms at rest. Vzz is the tensor's principal value of largest size. A coupling is the size of eQVzz/h, for the isotope's tabulated quadrupole moment Q (Stone, IAEA, INDC(NDS)-0833, 2021). A site's number counts its element's sites in the structure's order."], "caution": "Some of these results are doubtful; see the notes after them.", "values": {"sites": {"Na1": {"Vzz_1e21_V_per_m2": 0.45, "asymmetry": 0.41, "isotope": "23Na", "quadrupole_coupling_size_MHz": 1.13, "highest_NQR_line_MHz": 0.581}, "Na2": {"Vzz_1e21_V_per_m2": 0.53, "asymmetry": 0.53, "isotope": "23Na", "quadrupole_coupling_size_MHz": 1.34, "highest_NQR_line_MHz": 0.7}, "Cu": {"Vzz_1e21_V_per_m2": 0.92, "asymmetry": 0.94, "Vzz_axis": "at 59° to its shortest bond (to Se)", "isotope": "63Cu", "quadrupole_coupling_size_MHz": 4.9, "highest_NQR_line_MHz": 2.79}, "Se1": {"Vzz_1e21_V_per_m2": -14.1, "asymmetry": 0.98}, "Se2": {"Vzz_1e21_V_per_m2": 18.0, "asymmetry": 0.25}}}, "structure": {"cell": {"a": 4.079, "b": 15.407, "c": 7.074}, "sites": [["Na", "4a", 0, 0.0375, 0], ["Na", "4a", 0, 0.2042, 0.3119], ["Cu", "4a", 0, 0.4121, 0.138], ["Se", "4a", 0, 0.1638, 0.7098], ["Se", "4a", 0, 0.4424, 0.7953]], "relaxed_in": "r²SCAN", "starting_structure": "a calculated one from the Alexandria database"}, "ground_state": {"method": "r²SCAN", "program": "dft", "energy_above_hull_meV_per_atom": 56, "magnetic_order": "none"}, "notes_on_the_results": {"notes": ["By Löwdin's projections, Cu's d orbitals hold 9.67 electrons, and dxy + dx²−y² − (dxz + dyz)/2 − dz² is 0.00, with z along the axis of Vzz. These counts move charge from anions to cations, so they compare only between sites with like neighbours, and to about 0.03 electron. A positive imbalance makes Vzz more positive, but uneven p orbitals, which aren't counted, often outweigh it.", "At Na1, Na2, Se1 and Se2, a coarser mesh of k-points may change the gradient by up to a quarter, or by 0.04 × 10²¹ V/m² where it is small.", "Where the asymmetry is near 1, Vzz's sign and axis say little."]}, "run_times": {"this_property": ["r²SCAN single point with electric field gradients, 2 runs (10 atoms): 43 s (1,125 k-points) and 61 s (1,764 k-points) on 16 vCPUs (Intel Xeon).", "r²SCAN single point (10 atoms, 384 k-points, spin-polarised): 2.6 min on 16 vCPUs (Intel Xeon).", "Together these used 69 vCPU-minutes."]}}